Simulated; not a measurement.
{"formula": "KBe3VF9", "space_group": "P-6c2", "property": "magnetic ground state among collinear orders", "method": {"name": "r²SCAN+U (U = 1 eV on V)", "program": "dft", "known_error": "On oxides and halides with a U in our tests, it told rightly whether a magnet has a net moment or is an antiferromagnet in 158 of 184, missed measured ordered moments by 0.3 μB on average, and gave an order to 10 of 11 that really have none. Its competing phases and elements may have used any of our builds. Put on one zero, their energies agreed within 0.13 meV per atom in nine of ten, but about one magnetic run in fifty ended in another state."}, "notes": ["The moments are spins alone, and a site's is that within a sphere whose radius is about 0.4 of its atom's shortest bond.", "In our tests on five chlorides and bromides, the gap in r²SCAN with a U was up to 1.5 eV too narrow. We have tested no fluoride, whose gap may be several eV too narrow."], "caution": "Some of these results are doubtful; see the notes after them.", "structure": {"cell": {"a": 6.623, "c": 9.728}, "sites": [["K", "2a", 0, 0, 0], ["Be", "6k", 0.446, 0.06, 0.25], ["V", "2c", "1/3", "2/3", 0], ["F", "6k", 0.4271, 0.2881, 0.25], ["F", "12l", 0.076, 0.4027, 0.1195]], "relaxed_in": "r²SCAN+U (U = 1 eV on V)", "starting_structure": "a guess, made by putting other elements into another crystal's structure, and relaxing or resizing it with learned potentials"}, "values": {"magnetic_order": "antiferromagnetic", "kind_of_order_is_decided_in_this_method": false, "net_moment_μB_per_formula_unit": 0.0, "site_moments_μB": {"V": [2.29, -2.29]}, "list_of_orders": [{"order": "the ground state's order (spins opposed in all of the V–V pairs at 4.86 Å and none at 6.62 Å)", "energy_meV_per_magnetic_atom": -0.3}, {"order": "spins opposed in all of the V–V pairs at 4.86 Å and 2/3 at 6.62 Å", "energy_meV_per_magnetic_atom": -0.3}, {"order": "spins opposed in half of the V–V pairs at 4.86 Å and none at 6.62 Å", "energy_meV_per_magnetic_atom": -0.1}, {"order": "spins opposed in half of the V–V pairs at 4.86 Å and 2/3 at 6.62 Å", "energy_meV_per_magnetic_atom": -0.1}, {"order": "parallel spins", "energy_meV_per_magnetic_atom": 0}]}, "ground_state": {"method": "r²SCAN+U", "program": "dft", "energy_above_hull_meV_per_atom": 0}, "notes_on_the_results": {"notes": ["By their coarse meshes of k-points, the list's energies can be several meV off.", "The lowest orders that were compared lie within 1 meV per magnetic atom of each other, so in this method the crystal would order only below about 10 K, if at all, unless other pairs of spins couple more strongly.", "The magnetic order is undecided, since the lowest states are too close to rank with confidence. One of them has a net moment of 3.0 μB per formula unit, and the values are for another. Spins are opposed in all of the V–V pairs at 4.86 Å and in none at 6.62 Å. The spins form alternating (001) layers, 4.9 Å apart.", "This is the lowest state found from seven collinear starts. The list's distances and energies, per V, are from rougher runs with fewer k-points, on the structure relaxed from parallel spins. With the full k-points, and relaxed only where that promised a gain, this state lies 0.3 meV per V below parallel spins. Relaxing this order promised next to no gain, so its structure is the one to which the parallel start relaxed. The gap depends on the order: in r²SCAN+U and on the same k-points, another state, with a net moment of 3.0 μB per formula unit, has a gap that is 0.10 eV narrower. The list leaves out further states, from 0.0 up."]}}